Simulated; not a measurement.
{"title": "On bare amorphous Al₂O₃, one Al atom takes 2 acnac", "sort": "removal by an acid", "process": "A model of a step in thermal atomic layer etching. Materials and reagents are varied systematically, so this pair needn't be a known or workable etch.", "surface": "bare amorphous Al₂O₃. The reacting atom is one of the top Al atoms, chosen for its low coordination. It starts with 3 O as neighbours.", "notation": "Each energy is that of its equation's right side less the left, so it's negative where energy is released. What isn't in square brackets is a gas. acnac is 4-iminopent-2-en-2-olate.", "series": [{"series": "On oxides, a metal atom takes 2 acnac", "what_changes": "the surface", "here": "bare amorphous Al₂O₃"}, {"series": "On bare amorphous Al₂O₃, one Al atom takes 2 of an anionic ligand", "what_changes": "the ligand", "here": "acnac"}, {"series": "On bare amorphous Al₂O₃, one Al atom takes one acnac after another", "what_changes": "their number", "here": 2}], "method": {"slab": "The slab was cut from a glass that the learned potential PET-MAD-S 1.6 quenched from the melt, and that r²SCAN+rVV10 relaxed to zero stress. Its lower part is held, and carries three split water molecules. That potential placed the water, and annealed the slab, and r²SCAN+rVV10 then chose among several forms. For this record DFT relaxed all but the 52 held atoms of the slab's 99 (Al₃₆H₆O₅₇), in a periodic cell of 10.36 by 10.70 Å at 90° (1.11 nm²) that is 30 Å high.", "dft": "Plane-wave PAW DFT in our DFT code, with a cutoff of 570 eV (around which the plane waves fade out), the Γ point alone, Gaussian smearing of 0.02 eV and a dipole correction. Each gas is one molecule in a box, at the same cutoff. Structures were converged on r²SCAN+rVV10's own forces, to 0.03 eV/Å unless a doubt says otherwise, by our optimiser, in which a learned potential only chooses the next point. Each energy is then a single point with a search for lower electronic states, magnetic ones included. The values in HSE06-D3(BJ), rev-vdW-DF2, RPBE and ωB97M-V are such single points on r²SCAN+rVV10's structures, and not those methods' own minima or saddles. RPBE has no dispersion term, so can put a state that dispersion binds, as it does a large adsorbed molecule, far too high.", "search": "Each changed surface was searched with the potential PET-MAD-S 1.6, learned from r²SCAN without spin, with D3(BJ) added, in 432 to 720 relaxations from random starts, short hot dynamics, ligands placed anew, hops of anions and hops of protons. Only forms in which every ligand is whole and bonded to the reacting atom, and no other metal atom has moved by over 1.6 Å, were counted. Those counts include a deeper search, from new starts and with more moves of anions, for the surface with 1 acnac on its Al atom and 1 H on its O atoms and the surface with 2 acnac on its Al atom and 2 H on its O atoms. More starts were then made from these states' forms and their relatives' (with other ligands, or more or fewer, on this slab or a like one), and most were first relaxed and ranked with a second learned potential. Such a start led DFT to the given form of [the surface with 1 acnac on its Al atom and 1 H on its O atoms] and [the surface with 2 acnac on its Al atom and 2 H on its O atoms]. This record's counts and times leave out that ranking, and the starts that weren't kept. Molecules' shapes and spins were searched with the learned potential OrbMol-v2. DFT relaxed the lowest one or few of each, and its own lowest is given. A lower form may exist."}, "known_errors": ["This sort missed our check against whether acetylacetone etches oxide powders continuously, a little or not at all, which tests only an order. Over 9 cases, the energy of an atom's whole removal from one flat face in r²SCAN+rVV10 put 7 of 20 like pairs (35%) in the measured order, where the mark was 75% and chance gives 50%. So these energies alone don't tell which oxides an acid etches. No other acid was tested. Split afterwards, 4 of 6 pairs of one valence were right, but only 3 of the other 14. The likely reason is that these energies lack the entropy of the gas that is used up, and so favour a metal that takes more ligands.", "A search with twice the effort and another seed led DFT to a form of one of the changed surfaces over 0.1 eV lower in 11 of 46 repeated cases (by up to 1.33 eV). Those repeats were made without any deeper search. On halides, slabs with 1.5 to 2.1 times the atoms changed 12 cases' energies by 0.076 eV on average (2.1% of their mean size), and by at most 0.22. VASP, on the same structures and where it found the same total moments, changed 26 cases' energies by 0.035 eV on average (1.3% of their mean size), and by at most 0.18. A finer k-mesh changed 24 cases' energies by 0.007 eV on average (0.2% of their mean size), and by at most 0.08.", "With two or more ligands on the atom, one search alone can miss a far lower form. ", "Molecules and crystals passed our check of the changes between like cases, against measured or tabulated enthalpies, which include the vibrations that these energies lack. r²SCAN+rVV10's mean errors, with their shares of the enthalpies' mean size, were 0.17 eV (5%) for 19 sublimations of halides, 0.10 eV (9%) for 13 gaseous dimers and adducts, 0.31 eV (33%) for 9 gas reactions that each exchange two to four F for Cl (half of it from InF₃ alone) and 0.33 eV (35%) for 4 reactions that form gaseous acetylacetonates. In the first two groups its values mostly lie above the enthalpies. On r²SCAN+rVV10's structures the four shares were 4, 8, 50 and 52% in HSE06-D3(BJ); 11, 10, 39 and 46% in rev-vdW-DF2; 43, 42, 41 and 53% in RPBE; 4, 5, 35 and 24% in ωB97M-V.", "Energies are electronic ones, extrapolated to no smearing, with no zero-point, thermal or entropy terms and no spin–orbit coupling. They hold for this slab and coverage, and the slab's size wasn't varied for this case.", "These are differences between minima. No barrier was calculated, nor any decomposition of the ligands, and each gas is the one written molecule, though some would condense or form larger ones."], "doubts": ["This is one patch of 1.1 nm² of one glass, whose sites differ from each other and from other patches'.", "Some of these results are doubtful; see the notes after them."], "values": [{"quantity": "energy to take up the last ligand from its acid", "definition": "[the surface with 1 acnac on its Al atom and 1 H on its O atoms] + Hacnac → [the surface with 2 acnac on its Al atom and 2 H on its O atoms]", "eV": {"r²SCAN+rVV10": -1.7, "HSE06-D3(BJ)": -1.72, "rev-vdW-DF2": -1.27, "ωB97M-V": -1.72}}], "notes": ["In the search for the surface with 2 acnac on its Al atom and 2 H on its O atoms, the learned potential met a form 0.62 eV below the given one, in which a ligand was no longer bonded to the reacting atom, and which DFT didn't calculate. That form was passed over, so the state may be metastable."], "states": {"about": "All of these are r²SCAN+rVV10's, unless a key names another method. An atom's number is its place in the cell, and a bonded neighbour is any atom within about 1.3 times the sum of the covalent radii. A slab's gap and edges are those of the whole thin slab at its k-points, surface states and underside included, so they aren't the material's own. The dipole is the whole cell's, and is positive where its positive end is on top. Numbers differ from state to state. Positions are those of the reacting atom, its ligands and their bonded neighbours, or of the atoms around a vacancy, with the vacuum along +z.", "each": [{"state": "the starting surface", "formula": "Al₃₆H₆O₅₇", "bonded_neighbours_Å": {"Al88": "O71 1.67, O82 1.67, O61 1.76"}, "bonds_that_tie_it_to_the_surface_Å": {"Al88": [1.67, 1.67, 1.76]}, "bader_charges_e": {"Al88": 2.54}, "gap_eV": {"r²SCAN+rVV10": 4.33, "HSE06-D3(BJ)": 5.39}, "band_edges_from_the_vacuum_eV": {"r²SCAN+rVV10": {"highest_filled": -7.2, "lowest_empty": -2.87}, "HSE06-D3(BJ)": {"highest_filled": -8.03, "lowest_empty": -2.64}}, "dipole_e_Å": -0.65, "positions_Å": "O61 0.70 5.59 14.79; O71 -1.60 6.80 16.09; O82 1.18 8.15 15.52; Al88 -0.02 6.99 15.59"}, {"state": "the surface with 1 acnac on its Al atom and 1 H on its O atoms", "formula": "Al₃₆C₅H₁₅NO₅₈", "other_starts_relaxed_by_dft_lie_higher_by_eV": [0.39, 0.5, 0.53, 0.55, 0.56, 0.71, 0.72], "bonded_neighbours_Å": {"Al88": "O82 1.70, O61 1.77, O71 1.82, N107 1.91", "H100": "O71 0.96"}, "bonds_that_tie_it_to_the_surface_Å": {"Al88": [1.7, 1.77, 1.82]}, "ligands'_bonds_to_metal_atoms_Å": ["acnac: O101–Al75 1.77, N107–Al88 1.91"], "rise_from_its_starting_place_Å": 0.41, "bader_charges_e": {"Al88": 2.57, "O101": -1.41, "N107": -1.49, "sum over the ligands": -0.85}, "gap_eV": {"r²SCAN+rVV10": 3.71, "HSE06-D3(BJ)": 4.56}, "dipole_e_Å": 0.17}, {"state": "the surface with 2 acnac on its Al atom and 2 H on its O atoms", "formula": "Al₃₆C₁₀H₂₄N₂O₅₉", "other_starts_relaxed_by_dft_lie_higher_by_eV": [0.12, 0.24, 0.26, 0.31, 0.38], "bonded_neighbours_Å": {"Al88": "O61 1.86, O117 1.88, O71 1.93, O82 2.07, N123 1.96, N108 2.00", "H100": "O82 0.96", "H101": "O71 0.96"}, "bonds_that_tie_it_to_the_surface_Å": {"Al88": [1.86, 1.93, 2.07]}, "ligands'_bonds_to_metal_atoms_Å": ["acnac: O102–Al75 1.79, N108–Al88 2.00", "acnac: O117–Al88 1.88, N123–Al88 1.96"], "rise_from_its_starting_place_Å": 0.89, "bader_charges_e": {"Al88": 2.6, "O102": -1.4, "N108": -1.42, "O117": -1.35, "N123": -1.4, "sum over the ligands": -1.73}, "gap_eV": {"r²SCAN+rVV10": 3.57, "HSE06-D3(BJ)": 4.39}, "band_edges_from_the_vacuum_eV": {"r²SCAN+rVV10": {"highest_filled": -5.2, "lowest_empty": -1.64}, "HSE06-D3(BJ)": {"highest_filled": -5.66, "lowest_empty": -1.27}}, "dipole_e_Å": 0.51, "positions_Å": "O61 0.83 5.65 14.87; O71 -1.46 6.76 16.00; Al75 -1.57 2.70 14.87; O82 1.24 8.08 15.56; Al88 0.37 6.45 16.49; H100 0.84 8.94 15.77; H101 -1.75 7.67 16.10; O102 -2.12 2.72 16.57; C103 -1.70 2.14 17.67; C104 -2.34 0.83 17.98; C105 -0.74 2.69 18.48; C106 -0.05 3.94 18.28; C107 1.05 4.26 19.25; N108 -0.32 4.77 17.32; H109 -3.43 0.95 17.99; H110 -2.11 0.12 17.18; H111 -2.01 0.42 18.94; H112 -0.48 2.13 19.37; H113 0.90 3.73 20.19; H114 2.00 3.94 18.82; H115 1.12 5.33 19.42; H116 -1.09 4.41 16.76; O117 2.11 6.04 17.09; C118 2.88 6.69 17.88; C119 4.31 6.25 17.92; C120 2.44 7.75 18.67; C121 1.10 8.15 18.77; C122 0.76 9.24 19.74; N123 0.14 7.62 18.04; H124 4.93 6.95 17.35; H125 4.69 6.23 18.94; H126 4.41 5.27 17.47; H127 3.17 8.24 19.30; H128 0.82 10.21 19.23; H129 -0.26 9.13 20.12; H130 1.45 9.27 20.59; H131 -0.78 7.96 18.30"}, {"state": "Hacnac", "formula": "C₅H₉NO", "bonded_neighbours_Å": {"H1": "N8 1.02"}, "bader_charges_e": {"H1": 0.51, "O2": -1.21, "N8": -1.28}}]}, "notes_on_the_results": {"doubts": ["In the surface with 2 acnac on its Al atom and 2 H on its O atoms the ligands come within 2.9 Å of their periodic images, so its energy is that of a crowded layer."]}, "run_times": ["r²SCAN+rVV10 relaxation in our DFT code, with the learned potential PET-MAD choosing the steps, 15 runs (99 to 131 atoms): 53 to 256 s each on 16 vCPUs (AMD EPYC, AMD EPYC 9755, Intel Xeon).", "r²SCAN+rVV10 single point in our DFT code, with a search for lower electronic states, 15 runs (99 to 131 atoms): 44 to 157 s each on 16 vCPUs (AMD EPYC, AMD EPYC 9755, Intel Xeon).", "search for low forms with the learned potential PET-MAD and D3(BJ), 6 runs (101 to 131 atoms): 1,758 to 6,499 s each on 16 vCPUs (AMD EPYC, Intel Xeon).", "search for low forms with the learned potential PET-MAD and D3(BJ), 2 runs (99 atoms): 2,168 to 2,262 s each on 32 vCPUs (AMD EPYC).", "rev-vdW-DF2 single point in our DFT code, with a search for lower electronic states, 3 runs (99 to 131 atoms): 41 to 84 s each on 16 vCPUs (AMD EPYC, AMD EPYC 9755).", "RPBE single point in our DFT code, with a search for lower electronic states, 3 runs (99 to 131 atoms): 36 to 58 s each on 16 vCPUs (AMD EPYC, AMD EPYC 9755).", "HSE06-D3(BJ) single point in our DFT code, with a search for lower electronic states (99 atoms): 18 s on one H200.", "ωB97M-V single point in our DFT code, with a search for lower electronic states (99 atoms): 24 s on one H200.", "HSE06-D3(BJ) single point in our DFT code, with a search for lower electronic states, 2 runs (115 to 131 atoms): 13 to 14 s each on one H100.", "ωB97M-V single point in our DFT code, with a search for lower electronic states, 2 runs (115 to 131 atoms): 24 to 25 s each on one H100.", "search for a molecule's low forms with the learned potential OrbMol-v2 (16 atoms): 68 s on 8 vCPUs (Intel Xeon).", "r²SCAN+rVV10 relaxation of a molecule in our DFT code, with the learned potential OrbMol-v2 choosing the steps (16 atoms): 30 s on 16 vCPUs (AMD EPYC).", "r²SCAN+rVV10 single point of a molecule in our DFT code, with a search for lower electronic states (16 atoms): 53 s on 8 vCPUs (AMD EPYC).", "rev-vdW-DF2 single point of a molecule in our DFT code, with a search for lower electronic states (16 atoms): 33 s on 8 vCPUs (AMD EPYC).", "RPBE single point of a molecule in our DFT code, with a search for lower electronic states (16 atoms): 18 s on 8 vCPUs (AMD EPYC).", "HSE06-D3(BJ) single point of a molecule in our DFT code, with a search for lower electronic states (16 atoms): 19 s on one H200.", "ωB97M-V single point of a molecule in our DFT code, with a search for lower electronic states (16 atoms): 20 s on one H200."]}